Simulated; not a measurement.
{"formula": "NaZnZr2F11", "space_group": "C2/m", "property": "dielectric response", "method": {"name": "r²SCAN perturbation theory, at 0 K", "program": "dft"}, "notes": ["The indices and the reflectance, at normal incidence, hold well below the gap and above the vibrations, and the polarisability is by Clausius and Mossotti's relation. A single permittivity is a mean over directions, and the single index and the reflectance follow from the mean electronic permittivity. The principal indices are listed lowest first, and the birefringence is their spread.", "Tensors have x along a and y in the plane of a and b, and a Born tensor is that of the atom at its site's listed position, with a row for each direction of the field. An element's sites are numbered in the structure's order.", "The listed frequencies are harmonic, at Γ and transverse, with each degenerate set given once, and a negative one is imaginary. Stability away from Γ wasn't calculated.", "The remaining notes are on the crystal's structure and ground state.", "The gap of a halide in r²SCAN is typically 25 to 35% too narrow, by our tests."], "caution": "Some of these results are doubtful; see the notes after them.", "structure": {"cell": {"a": 9.111, "b": 6.712, "c": 7.77, "beta": 116.36}, "sites": [["Na", "2a", 0, 0, 0], ["Zn", "2c", 0, 0, 0.5], ["Zr", "4i", 0.4935, 0, 0.764], ["F", "2d", 0, 0.5, 0.5], ["F", "4g", 0, 0.3277, 0], ["F", "4i", 0.2456, 0, 0.6506], ["F", "4i", 0.2673, 0, 0.1068], ["F", "8j", 0.0171, 0.2043, 0.3133]], "relaxed_in": "r²SCAN", "starting_structure": "a measured one from the Crystallography Open Database"}, "values": {"static_permittivity": null, "electronic_permittivity": 2.22, "ionic_permittivity": null, "refractive_index": 1.49, "principal_refractive_indices": [1.481, 1.487, 1.499], "birefringence": 0.018, "reflectance_below_the_gap": 0.039, "electronic_polarisability_Å3_per_formula_unit": 14.7, "static_permittivity_tensor": null, "electronic_permittivity_tensor": [[2.2, 0, -0.02], [0, 2.21, 0], [-0.02, 0, 2.24]], "born_charges_e": [{"site": "Na", "mean": 1.17, "tensor": [[1.2, 0, 0.04], [0, 1.24, 0], [0.07, 0, 1.06]]}, {"site": "Zn", "mean": 2.55, "tensor": [[2.55, 0, 0.17], [0, 2.71, 0], [0.06, 0, 2.4]]}, {"site": "Zr", "mean": 4.62, "tensor": [[4.57, 0, -0.24], [0, 4.33, 0], [-0.21, 0, 4.94]]}, {"site": "F1", "mean": -1.28, "tensor": [[-0.99, 0, 0.93], [0, -0.6, 0], [0.93, 0, -2.24]]}, {"site": "F2", "mean": -1.15, "tensor": [[-0.8, 0, 0.53], [0, -0.92, 0], [0.53, 0, -1.74]]}, {"site": "F3", "mean": -1.22, "tensor": [[-2.02, 0, -0.66], [0, -0.66, 0], [-0.65, 0, -0.99]]}, {"site": "F4", "mean": -1.09, "tensor": [[-1.68, 0, -0.5], [0, -0.64, 0], [-0.51, 0, -0.95]]}, {"site": "F5", "mean": -1.19, "tensor": [[-0.73, -0.22, 0.15], [-0.24, -1.89, 0.51], [0.16, 0.44, -0.94]]}], "infrared_active_frequencies_cm-1": [-66, 28, 90, 109, 111, 133, 135, 182, 193, 203, 205, 217, 237, 269, 286, 296, 358, 398, 408, 435, 466, 505, 553, 631], "permittivity_that_each_adds": null, "other_optical_frequencies_cm-1": [16, 78, 83, 136, 140, 175, 182, 219, 219, 247, 266, 335, 375, 425, 429, 517, 585, 610], "highest_polar_longitudinal_frequency_cm-1": 676}, "ground_state": {"method": "r²SCAN", "program": "dft", "energy_above_hull_meV_per_atom": 4, "magnetic_order": "none"}, "notes_on_the_results": {"notes": ["The static permittivity is too unsure to count as a result. A vibration at Γ is imaginary, at 66i cm⁻¹, so in r²SCAN the crystal would distort, unless zero-point motion or heat holds it. The ions' response holds only at a minimum. Moving the atoms along the vibration at 66i cm⁻¹ would lower the space group to Cm. From the electrons and the real vibrations alone, the static permittivity would be 8.77 along b, and from 5.29 to 17.6 in the plane of a and c, with a mean of 10.6. That leaves out a polar vibration that came out imaginary or at zero, so a real crystal's value may be far higher for a field along that vibration's dipole.", "The lowest optical vibration's kinetic energy is 87% Na, and the highest one's 97% F.", "The structure's symmetry forbids piezoelectricity."], "on_the_method": {"known_error": "In our tests against measurements, in r²SCAN, electronic permittivities under 5, in transition metals' compounds, were typically 10% off (4 crystals)."}}, "run_times": {"this_property": ["r²SCAN DFPT Γ-point phonons, permittivity and Born charges with their ground state (15 atoms, 48 k-points, further k-points of its own for the field's response): 30 s on 16 vCPUs (AMD EPYC)."]}}